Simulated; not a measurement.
{"formula": "YCo2Ga", "space_group": "Pmma", "property": "altermagnetism and spin splitting", "method": {"name": "r²SCAN", "program": "dft", "known_error": "Its classing of a given order agreed with a second analysis for all 137 antiferromagnets in our tests, so it is as sure as the calculated order and structure."}, "notes": ["The remaining notes are on the crystal's structure and ground state.", "r²SCAN puts the magnetic metals Cr, Fe and Co too low in energy beside many of their compounds, so one that has been made can seem unstable, most of all where that element is among its competing phases.", "r²SCAN can give a metal moments that are too large, or that the real one lacks, and can choose the wrong order."], "caution": "The crystal's structure or ground state is in some doubt; see the notes after the results.", "values": {"is_altermagnet": false, "largest_spin_moment_within_a_sphere_μB": 1.9, "best_other_order_less_best_altermagnet_meV_per_magnetic_atom": -203}, "structure": {"cell": {"a": 4.871, "b": 3.952, "c": 6.854}, "sites": [["Y", "2e", 0.25, 0, 0.3148], ["Co", "2b", 0, 0.5, 0], ["Co", "2e", 0.25, 0, 0.9027], ["Ga", "2f", 0.25, 0.5, 0.6659]], "relaxed_in": "r²SCAN", "starting_structure": "a calculated one from the Alexandria database"}, "ground_state": {"method": "r²SCAN", "program": "dft", "energy_above_hull_meV_per_atom": 38, "magnetic_order": "antiferromagnetic", "kind_of_order_is_decided_in_this_method": false}, "notes_on_the_results": {"notes": ["In the calculated order, spins are parallel out to 4.87 Å, and opposed in all of the Co2–Co2 pairs at 6.03 Å and in none of the Co1–Co2 pairs at 6.09 Å. An element's sites are numbered as they come in the structure. The real crystal's pattern can be another.", "It isn't an altermagnet, since a translation takes one spin's atoms to the other's, which makes the two spins' bands the same at every k-point. Of the orders that were searched, the best altermagnet lies 203 meV per Co higher. That compares the best order of each sort on the structure and k-points of the search's rougher runs, and so leaves out what each gains by relaxing.", "The remaining notes are on the crystal's structure and ground state.", "The magnetic order is undecided, since the lowest states are too close to rank with confidence."]}}